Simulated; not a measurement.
{"material": "amorphous Sc₂O₃ on Ga₂AsP", "family": "amorphous insulators on silicon, germanium and other cubic channels", "design": {"channel": "Ga2AsP", "host": "Sc", "guest": null, "share": 0.3, "nitrogen": 0}, "what": "one periodic stack of amorphous Sc₂O₃ and Ga₂AsP(001), with two interfaces", "formula": "Ga48Sc52As20O90P20", "method": "A stack is periodic, with two abrupt interfaces on Ga₂AsP(001), and has no native oxide, interlayer, hydrogen or fixed charge. Both of the channel's faces end in Ga. The insulator has just enough extra anions to take the electrons of the faces' cut bonds. The channel is an unstrained, ordered cell of eight atoms, and not a random alloy. The insulator was melted and quenched between the faces by the learned potential PET-MAD, with every mass set to 25 u, under restraints that keep the channel whole, its back bonds free of anions, the anions apart and the film unpolarised. Then r²SCAN relaxed it for up to about eight steps at one k-point, with the channel's inner planes held, and lined up the two sides by the potentials at their atoms. The insulator's edges are medians over 6 cells of the glass alone, which PET-MAD quenched and r²SCAN relaxed. They are from PBE0 with 1/ε∞ of exact exchange, in one snapshot of PET-MAD's zero-point and 300 K vibrations. The channel's edges are HSE06's at r²SCAN's lattice, with the valence edge raised as spin–orbit coupling raises r²SCAN's. The code is our DFT code, but for the channel's lattice and spin–orbit shift and the glass's ε∞, which are VASP's.", "check_against_measurements": {"summary": "This method failed its check, against internal photoemission from one group on 12 channels and photoemission from seven groups on silicon. Between channels, a change in the insulator's conduction edge over the channel's valence edge was 0.68 eV off (root mean square), where 0.5 was allowed and predicting no change gives 0.70. A change of insulator was 0.69 eV off for electrons, against 0.64, and 0.87 for holes, against 0.92. Without silica, both were about twice as far off as predicting no change. Against internal photoemission, the conduction edges of insulators other than silica lay 0.5 eV too low on silicon, on average, and 0.5 eV too high on germanium. Barriers for holes were 0.7 eV too high on average, and Al₂O₃'s and HfO₂'s on silicon 0.9 to 2.3 eV too high. Nine of the alloy channels weren't compared, SiGe among them. The channel's gap, which the barrier for electrons subtracts, is unchecked, as are the density, the permittivity and the bonds.", "properties": {}}, "caveats": ["The potential feels no long-range field, and it sets where the ions near the interface end up, and so the interface's dipole. Melting eight pairs again in r²SCAN moved their mean barriers by up to 0.7 eV, and the standard errors leave that out.", "A stack has a gap if r²SCAN gives it over 0.3 eV at its one k-point. The others are averaged in, and the mean is unsound if they are the majority.", "By our own rule, a cell is partly crystallised if its cations' strongest Bragg peak is over half a perfect crystal's. Glassy ones have 0.15 to 0.4 of it, and some lie between.", "The hybrid's gaps of these glasses can miss those of real films by about 2 eV either way. Silica's is 9.9 eV against a measured 8.9 (Afanas'ev and Stesmans, 2000)."], "this_stack": {"electron_barrier_ev": 1.457, "hole_barrier_ev": 2.505, "r2scan_gap_at_one_k_point_ev": 1.966}, "mean_of_all_stacks": {"electron_barrier_ev": 1.44, "hole_barrier_ev": 2.522, "percent_with_a_gap": 100.0}, "partly_crystallised": false, "strongest_bragg_peak_of_the_cations": 0.314, "mean_atom_of_the_channel_faces": {"bonds_to_insulator_anions": 1.938, "bonds_to_insulator_cations": 0.188, "bonds_along_the_face": 0.0, "share_with_under_four_bonds": 0.062}, "largest_force_left_ev_angstrom": 0.101, "quench_ps": 13.8, "structure_from_learned_potential": {"lattice_angstrom": [[11.115, 0.0, 0.0], [0.0, 11.115, 0.0], [0.0, 0.0, 31.905]], "sites_fractional": [["Ga", 0.9932, 0.9826, 0.436], ["Ga", 0.2589, 0.273, 0.4235], ["Ga", 0.9797, 0.4677, 0.4395], ["Ga", 0.2538, 0.7856, 0.443], ["Ga", 0.4973, 0.9798, 0.437], ["Ga", 0.7402, 0.2835, 0.442], ["Ga", 0.4753, 0.4878, 0.4428], ["Ga", 0.7616, 0.7736, 0.4417], ["P", 0.1173, 0.3844, 0.3881], ["As", 0.3864, 0.1244, 0.3917], ["P", 0.1271, 0.8784, 0.3916], ["As", 0.3723, 0.6377, 0.3996], ["P", 0.6177, 0.3878, 0.3942], ["As", 0.8693, 0.1339, 0.3993], ["P", 0.6297, 0.8743, 0.3932], ["As", 0.8763, 0.6264, 0.3984], ["Ga", 0.9997, 0.2463, 0.3493], ["Ga", 0.2478, 0.0029, 0.3485], ["Ga", 0.0044, 0.7469, 0.3503], ["Ga", 0.2487, 0.5109, 0.3497], ["Ga", 0.5108, 0.2548, 0.3486], ["Ga", 0.7488, 0.0065, 0.3508], ["Ga", 0.5055, 0.7484, 0.3504], ["Ga", 0.7475, 0.5062, 0.3507], ["P", 0.125, 0.125, 0.3048], ["As", 0.375, 0.375, 0.3048], ["P", 0.125, 0.625, 0.3048], ["As", 0.375, 0.875, 0.3048], ["P", 0.625, 0.125, 0.3048], ["As", 0.875, 0.375, 0.3048], ["P", 0.625, 0.625, 0.3048], ["As", 0.875, 0.875, 0.3048], ["Ga", 0.0044, 0.0, 0.2613], ["Ga", 0.2456, 0.25, 0.2613], ["Ga", 0.0044, 0.5, 0.2613], ["Ga", 0.2456, 0.75, 0.2613], ["Ga", 0.5044, 0.0, 0.2613], ["Ga", 0.7456, 0.25, 0.2613], ["Ga", 0.5044, 0.5, 0.2613], ["Ga", 0.7456, 0.75, 0.2613], ["P", 0.125, 0.375, 0.2177], ["As", 0.375, 0.125, 0.2177], ["P", 0.125, 0.875, 0.2177], ["As", 0.375, 0.625, 0.2177], ["P", 0.625, 0.375, 0.2177], ["As", 0.875, 0.125, 0.2177], ["P", 0.625, 0.875, 0.2177], ["As", 0.875, 0.625, 0.2177], ["Ga", 0.0044, 0.25, 0.1742], ["Ga", 0.2456, 0.0, 0.1742], ["Ga", 0.0044, 0.75, 0.1742], ["Ga", 0.2456, 0.5, 0.1742], ["Ga", 0.5044, 0.25, 0.1742], ["Ga", 0.7456, 0.0, 0.1742], ["Ga", 0.5044, 0.75, 0.1742], ["Ga", 0.7456, 0.5, 0.1742], ["P", 0.125, 0.125, 0.1306], ["As", 0.375, 0.375, 0.1306], ["P", 0.125, 0.625, 0.1306], ["As", 0.375, 0.875, 0.1306], ["P", 0.625, 0.125, 0.1306], ["As", 0.875, 0.375, 0.1306], ["P", 0.625, 0.625, 0.1306], ["As", 0.875, 0.875, 0.1306], ["Ga", 0.0066, 0.0044, 0.084], ["Ga", 0.245, 0.2468, 0.0865], ["Ga", 0.0108, 0.497, 0.0861], ["Ga", 0.2493, 0.7479, 0.0862], ["Ga", 0.5154, 0.9905, 0.0886], ["Ga", 0.7578, 0.2377, 0.0869], ["Ga", 0.5053, 0.5034, 0.0871], ["Ga", 0.7502, 0.7452, 0.0882], ["P", 0.1247, 0.3708, 0.0398], ["As", 0.3816, 0.1118, 0.0488], ["P", 0.1353, 0.8778, 0.0411], ["As", 0.3872, 0.6343, 0.0411], ["P", 0.6354, 0.3708, 0.0484], ["As", 0.8849, 0.1286, 0.0341], ["P", 0.6402, 0.8693, 0.0441], ["As", 0.8859, 0.6311, 0.0421], ["Ga", 0.9888, 0.2853, 0.9859], ["Ga", 0.2935, 0.9678, 0.0002], ["Ga", 0.0008, 0.772, 0.9977], ["Ga", 0.2805, 0.476, 0.0058], ["Ga", 0.5056, 0.2469, 0.0109], ["Ga", 0.77, 0.9738, 0.9958], ["Ga", 0.5174, 0.7637, 0.9951], ["Ga", 0.7841, 0.4653, 0.011], ["O", 0.3526, 0.4361, 0.722], ["O", 0.1486, 0.8513, 0.6487], ["O", 0.8808, 0.8772, 0.4619], ["O", 0.0978, 0.7295, 0.9524], ["O", 0.8746, 0.8077, 0.6344], ["Sc", 0.7229, 0.8172, 0.9216], ["O", 0.8659, 0.3877, 0.9722], ["O", 0.5368, 0.5434, 0.6866], ["O", 0.0471, 0.2436, 0.9341], ["O", 0.3726, 0.2349, 0.6535], ["O", 0.7683, 0.0827, 0.7223], ["Sc", 0.6577, 0.3773, 0.5861], ["Sc", 0.1833, 0.6607, 0.6487], ["O", 0.1092, 0.2806, 0.6396], ["O", 0.8389, 0.0657, 0.6254], ["Sc", 0.5821, 0.6612, 0.638], ["O", 0.5498, 0.4578, 0.9017], ["Sc", 0.4233, 0.4097, 0.6598], ["O", 0.667, 0.5883, 0.8442], ["Sc", 0.4688, 0.8901, 0.5283], ["O", 0.6681, 0.9745, 0.949], ["O", 0.8674, 0.4249, 0.8528], ["O", 0.8584, 0.376, 0.4675], ["O", 0.2897, 0.504, 0.632], ["Sc", 0.3431, 0.9264, 0.7661], ["Sc", 0.196, 0.6121, 0.9139], ["Sc", 0.5321, 0.6424, 0.8877], ["Sc", 0.6298, 0.9248, 0.724], ["O", 0.1244, 0.262, 0.7238], ["O", 0.3576, 0.3699, 0.4586], ["O", 0.0605, 0.5316, 0.65], ["O", 0.9858, 0.7722, 0.7181], ["Sc", 0.2074, 0.1637, 0.6763], ["Sc", 0.6641, 0.1075, 0.5304], ["O", 0.8844, 0.8667, 0.9686], ["O", 0.7197, 0.7815, 0.7469], ["O", 0.7685, 0.5119, 0.75], ["Sc", 0.3919, 0.6122, 0.7293], ["O", 0.1503, 0.1871, 0.8517], ["O", 0.3566, 0.9133, 0.4631], ["Sc", 0.6796, 0.4165, 0.8588], ["Sc", 0.5318, 0.9382, 0.8357], ["O", 0.284, 0.4966, 0.9486], ["O", 0.8325, 0.0375, 0.5378], ["O", 0.3217, 0.2152, 0.523], ["O", 0.6092, 0.8195, 0.8741], ["O", 0.3019, 0.0497, 0.809], ["O", 0.0763, 0.3836, 0.8106], ["O", 0.6847, 0.7361, 0.5871], ["Sc", 0.9867, 0.945, 0.6381], ["O", 0.0518, 0.9902, 0.5807], ["Sc", 0.1851, 0.3385, 0.5096], ["Sc", 0.8555, 0.6515, 0.5914], ["O", 0.5646, 0.0031, 0.4896], ["O", 0.5139, 0.5686, 0.7741], ["O", 0.0506, 0.2896, 0.5507], ["Sc", 0.4194, 0.3652, 0.9329], ["O", 0.0326, 0.0529, 0.6868], ["O", 0.6093, 0.302, 0.7306], ["Sc", 0.1308, 0.424, 0.6001], ["O", 0.6349, 0.2352, 0.4844], ["Sc", 0.8189, 0.7313, 0.6916], ["Sc", 0.4704, 0.1123, 0.6158], ["Sc", 0.214, 0.8976, 0.5888], ["O", 0.8715, 0.7487, 0.891], ["O", 0.5267, 0.2086, 0.9552], ["Sc", 0.3478, 0.1969, 0.8417], ["Sc", 0.7071, 0.4397, 0.6944], ["Sc", 0.6866, 0.1893, 0.7715], ["O", 0.245, 0.5906, 0.7817], ["O", 0.4601, 0.8559, 0.7223], ["O", 0.6051, 0.3093, 0.8163], ["O", 0.805, 0.2754, 0.5644], ["O", 0.022, 0.0328, 0.7723], ["Sc", 0.1041, 0.6313, 0.5312], ["Sc", 0.4939, 0.3876, 0.7699], ["Sc", 0.2452, 0.0628, 0.4946], ["Sc", 0.3423, 0.8672, 0.6728], ["O", 0.2875, 0.0565, 0.9522], ["O", 0.6614, 0.8184, 0.6685], ["Sc", 0.4846, 0.0438, 0.9361], ["O", 0.5504, 0.2382, 0.565], ["O", 0.4013, 0.3668, 0.9969], ["Sc", 0.9329, 0.1507, 0.5736], ["Sc", 0.0813, 0.659, 0.756], ["O", 0.0544, 0.4812, 0.4914], ["Sc", 0.036, 0.3421, 0.8687], ["O", 0.0767, 0.9933, 0.488], ["O", 0.2505, 0.7092, 0.7057], ["O", 0.3465, 0.3219, 0.7979], ["O", 0.4703, 0.0625, 0.8747], ["O", 0.4132, 0.8202, 0.8129], ["Sc", 0.9169, 0.4334, 0.7836], ["Sc", 0.024, 0.8329, 0.9063], ["Sc", 0.127, 0.0248, 0.8228], ["O", 0.1782, 0.7268, 0.4879], ["Sc", 0.9483, 0.6063, 0.8602], ["O", 0.0716, 0.5005, 0.8921], ["O", 0.3188, 0.2578, 0.9001], ["O", 0.5258, 0.5153, 0.5972], ["O", 0.6, 0.7018, 0.9484], ["Sc", 0.0262, 0.3846, 0.6848], ["O", 0.9548, 0.7435, 0.5472], ["O", 0.7686, 0.585, 0.6569], ["O", 0.8633, 0.3068, 0.691], ["O", 0.1618, 0.2083, 0.4647], ["O", 0.5308, 0.4813, 0.4987], ["O", 0.6792, 0.7198, 0.4862], ["Sc", 0.2701, 0.7159, 0.8265], ["Sc", 0.9039, 0.4096, 0.5323], ["Sc", 0.4754, 0.304, 0.5082], ["O", 0.5912, 0.0212, 0.7819], ["O", 0.0474, 0.4883, 0.7374], ["O", 0.3121, 0.9626, 0.5426], ["O", 0.2036, 0.7078, 0.5833], ["O", 0.5761, 0.9865, 0.5732], ["O", 0.9512, 0.6194, 0.7997], ["O", 0.2587, 0.9974, 0.7143], ["Sc", 0.0929, 0.9209, 0.7273], ["O", 0.4584, 0.7153, 0.5411], ["Sc", 0.6178, 0.6264, 0.5313], ["O", 0.9913, 0.5209, 0.5728], ["Sc", 0.6801, 0.6358, 0.7817], ["O", 0.091, 0.9834, 0.8848], ["Sc", 0.1739, 0.135, 0.9134], ["Sc", 0.9484, 0.9044, 0.5211], ["Sc", 0.3621, 0.6033, 0.5794], ["Sc", 0.2029, 0.3966, 0.7661], ["O", 0.3321, 0.9981, 0.6279], ["O", 0.1137, 0.7236, 0.866], ["Sc", 0.7019, 0.9129, 0.6162], ["O", 0.4079, 0.7304, 0.6345], ["O", 0.647, 0.3268, 0.6455], ["O", 0.3524, 0.6489, 0.8793], ["O", 0.4237, 0.8877, 0.9752], ["Sc", 0.9457, 0.1576, 0.7355], ["O", 0.8554, 0.2545, 0.7794], ["O", 0.6007, 0.0529, 0.6548], ["O", 0.1785, 0.8416, 0.7824], ["O", 0.7577, 0.5153, 0.556], ["Sc", 0.7379, 0.1707, 0.6666], ["O", 0.2394, 0.4812, 0.5492]]}, "structure_after_r2scan": {"lattice_angstrom": [[11.115, 0.0, 0.0], [0.0, 11.115, 0.0], [0.0, 0.0, 31.905]], "sites_fractional": [["Ga", 0.9833, 0.975, 0.4355], ["Ga", 0.2497, 0.2637, 0.4212], ["Ga", 0.9691, 0.4585, 0.4375], ["Ga", 0.2432, 0.7756, 0.4414], ["Ga", 0.4879, 0.9727, 0.436], ["Ga", 0.7293, 0.2741, 0.44], ["Ga", 0.4659, 0.4786, 0.4415], ["Ga", 0.75, 0.7666, 0.4409], ["P", 0.1118, 0.3813, 0.3868], ["As", 0.3821, 0.1192, 0.3907], ["P", 0.1199, 0.8747, 0.3907], ["As", 0.3673, 0.6325, 0.399], ["P", 0.6114, 0.3847, 0.393], ["As", 0.8636, 0.1289, 0.3987], ["P", 0.6238, 0.871, 0.3922], ["As", 0.8703, 0.6222, 0.398], ["Ga", 0.9959, 0.2421, 0.3489], ["Ga", 0.2434, 0.9985, 0.3482], ["Ga", 0.0001, 0.7427, 0.35], ["Ga", 0.2456, 0.5075, 0.3494], ["Ga", 0.5072, 0.251, 0.3482], ["Ga", 0.7447, 0.0027, 0.3503], ["Ga", 0.5017, 0.7447, 0.3501], ["Ga", 0.7439, 0.503, 0.3504], ["P", 0.125, 0.125, 0.3048], ["As", 0.375, 0.375, 0.3048], ["P", 0.125, 0.625, 0.3048], ["As", 0.375, 0.875, 0.3048], ["P", 0.625, 0.125, 0.3048], ["As", 0.875, 0.375, 0.3048], ["P", 0.625, 0.625, 0.3048], ["As", 0.875, 0.875, 0.3048], ["Ga", 0.0044, 0.0, 0.2613], ["Ga", 0.2456, 0.25, 0.2613], ["Ga", 0.0044, 0.5, 0.2613], ["Ga", 0.2456, 0.75, 0.2613], ["Ga", 0.5044, 0.0, 0.2613], ["Ga", 0.7456, 0.25, 0.2613], ["Ga", 0.5044, 0.5, 0.2613], ["Ga", 0.7456, 0.75, 0.2613], ["P", 0.125, 0.375, 0.2177], ["As", 0.375, 0.125, 0.2177], ["P", 0.125, 0.875, 0.2177], ["As", 0.375, 0.625, 0.2177], ["P", 0.625, 0.375, 0.2177], ["As", 0.875, 0.125, 0.2177], ["P", 0.625, 0.875, 0.2177], ["As", 0.875, 0.625, 0.2177], ["Ga", 0.0044, 0.25, 0.1742], ["Ga", 0.2456, 0.0, 0.1742], ["Ga", 0.0044, 0.75, 0.1742], ["Ga", 0.2456, 0.5, 0.1742], ["Ga", 0.5044, 0.25, 0.1742], ["Ga", 0.7456, 0.0, 0.1742], ["Ga", 0.5044, 0.75, 0.1742], ["Ga", 0.7456, 0.5, 0.1742], ["P", 0.125, 0.125, 0.1306], ["As", 0.375, 0.375, 0.1306], ["P", 0.125, 0.625, 0.1306], ["As", 0.375, 0.875, 0.1306], ["P", 0.625, 0.125, 0.1306], ["As", 0.875, 0.375, 0.1306], ["P", 0.625, 0.625, 0.1306], ["As", 0.875, 0.875, 0.1306], ["Ga", 0.0048, 0.0059, 0.0837], ["Ga", 0.2431, 0.2479, 0.0859], ["Ga", 0.0089, 0.4981, 0.086], ["Ga", 0.2471, 0.7495, 0.0858], ["Ga", 0.5131, 0.9927, 0.088], ["Ga", 0.7548, 0.24, 0.0863], ["Ga", 0.5029, 0.5049, 0.0869], ["Ga", 0.7475, 0.7472, 0.0877], ["P", 0.1191, 0.3706, 0.0392], ["As", 0.3783, 0.1127, 0.0475], ["P", 0.1312, 0.8793, 0.0406], ["As", 0.383, 0.6347, 0.0403], ["P", 0.6293, 0.3711, 0.0476], ["As", 0.8792, 0.1282, 0.0331], ["P", 0.6354, 0.8699, 0.0429], ["As", 0.8819, 0.6321, 0.0418], ["Ga", 0.9787, 0.2866, 0.9854], ["Ga", 0.2869, 0.971, 0.9987], ["Ga", 0.9938, 0.7741, 0.9975], ["Ga", 0.2725, 0.4779, 0.005], ["Ga", 0.4991, 0.2496, 0.0083], ["Ga", 0.7629, 0.9739, 0.9938], ["Ga", 0.5091, 0.7664, 0.994], ["Ga", 0.7772, 0.4681, 0.0107], ["O", 0.3309, 0.44, 0.7182], ["O", 0.1366, 0.8347, 0.644], ["O", 0.8708, 0.8689, 0.4604], ["O", 0.0851, 0.7295, 0.9513], ["O", 0.8562, 0.7959, 0.6324], ["Sc", 0.7059, 0.8193, 0.9192], ["O", 0.8583, 0.3911, 0.9718], ["O", 0.5252, 0.5238, 0.6797], ["O", 0.0318, 0.2476, 0.9324], ["O", 0.3477, 0.2131, 0.6528], ["O", 0.7427, 0.084, 0.7211], ["Sc", 0.641, 0.3641, 0.583], ["Sc", 0.1806, 0.6429, 0.6456], ["O", 0.0831, 0.269, 0.6379], ["O", 0.8222, 0.0501, 0.6238], ["Sc", 0.5678, 0.6462, 0.6333], ["O", 0.5317, 0.4637, 0.8998], ["Sc", 0.401, 0.3855, 0.6619], ["O", 0.6337, 0.59, 0.8389], ["Sc", 0.4577, 0.8802, 0.5275], ["O", 0.6593, 0.9774, 0.9472], ["O", 0.8435, 0.4327, 0.8507], ["O", 0.8466, 0.3681, 0.4649], ["O", 0.2801, 0.4799, 0.6265], ["Sc", 0.3249, 0.9302, 0.7651], ["Sc", 0.1798, 0.6123, 0.9125], ["Sc", 0.5109, 0.6469, 0.8861], ["Sc", 0.6026, 0.9245, 0.7188], ["O", 0.0977, 0.262, 0.7223], ["O", 0.3492, 0.3598, 0.4554], ["O", 0.0511, 0.5199, 0.646], ["O", 0.9617, 0.78, 0.7152], ["Sc", 0.1752, 0.1577, 0.6781], ["Sc", 0.6524, 0.0995, 0.5292], ["O", 0.8789, 0.869, 0.9669], ["O", 0.6968, 0.7855, 0.7429], ["O", 0.7454, 0.5199, 0.7445], ["Sc", 0.3905, 0.6236, 0.7134], ["O", 0.1327, 0.1922, 0.8514], ["O", 0.3468, 0.9031, 0.4604], ["Sc", 0.6554, 0.4218, 0.856], ["Sc", 0.5101, 0.9401, 0.8337], ["O", 0.271, 0.4996, 0.9477], ["O", 0.8195, 0.0243, 0.536], ["O", 0.3071, 0.2015, 0.5189], ["O", 0.5901, 0.8232, 0.8721], ["O", 0.2795, 0.0569, 0.8066], ["O", 0.0435, 0.3746, 0.8075], ["O", 0.6734, 0.7247, 0.5836], ["Sc", 0.9735, 0.9279, 0.6386], ["O", 0.0344, 0.9742, 0.5799], ["Sc", 0.1659, 0.3206, 0.5066], ["Sc", 0.8435, 0.6352, 0.5899], ["O", 0.5516, 0.9948, 0.4888], ["O", 0.4905, 0.5821, 0.7646], ["O", 0.0342, 0.2727, 0.5483], ["Sc", 0.4053, 0.3678, 0.9316], ["O", 0.01, 0.0478, 0.6862], ["O", 0.5749, 0.307, 0.7275], ["Sc", 0.1158, 0.4066, 0.5977], ["O", 0.6234, 0.2254, 0.4818], ["Sc", 0.7965, 0.7221, 0.6901], ["Sc", 0.4542, 0.0957, 0.6146], ["Sc", 0.1979, 0.8801, 0.5844], ["O", 0.8545, 0.7521, 0.8889], ["O", 0.5157, 0.2121, 0.9522], ["Sc", 0.3285, 0.203, 0.8398], ["Sc", 0.6872, 0.4304, 0.6913], ["Sc", 0.6508, 0.194, 0.7683], ["O", 0.2004, 0.5844, 0.7864], ["O", 0.4338, 0.8467, 0.72], ["O", 0.5768, 0.317, 0.8129], ["O", 0.7869, 0.2584, 0.5616], ["O", 0.9955, 0.0413, 0.774], ["Sc", 0.0902, 0.6164, 0.5286], ["Sc", 0.4642, 0.4008, 0.767], ["Sc", 0.2353, 0.0486, 0.4907], ["Sc", 0.311, 0.8622, 0.672], ["O", 0.2789, 0.0596, 0.9504], ["O", 0.6395, 0.8041, 0.6649], ["Sc", 0.4733, 0.0467, 0.9341], ["O", 0.5327, 0.2258, 0.5623], ["O", 0.3922, 0.368, 0.9954], ["Sc", 0.918, 0.1346, 0.5728], ["Sc", 0.063, 0.657, 0.7516], ["O", 0.0417, 0.4669, 0.4895], ["Sc", 0.0116, 0.3439, 0.8677], ["O", 0.0656, 0.9816, 0.4875], ["O", 0.2182, 0.6909, 0.706], ["O", 0.3208, 0.3305, 0.7962], ["O", 0.4543, 0.0667, 0.8723], ["O", 0.3891, 0.8253, 0.8122], ["Sc", 0.8895, 0.4397, 0.7823], ["Sc", 0.006, 0.8367, 0.9072], ["Sc", 0.1073, 0.031, 0.8236], ["O", 0.1636, 0.7131, 0.4851], ["Sc", 0.9354, 0.6136, 0.8575], ["O", 0.0566, 0.5016, 0.8882], ["O", 0.3042, 0.2615, 0.8984], ["O", 0.519, 0.5101, 0.5895], ["O", 0.5857, 0.7039, 0.946], ["Sc", 0.0032, 0.3807, 0.6826], ["O", 0.9447, 0.7293, 0.5459], ["O", 0.7525, 0.5744, 0.6526], ["O", 0.8406, 0.2995, 0.6877], ["O", 0.1486, 0.1937, 0.4601], ["O", 0.5142, 0.4708, 0.4982], ["O", 0.6624, 0.711, 0.484], ["Sc", 0.2444, 0.7176, 0.8251], ["Sc", 0.8884, 0.3942, 0.53], ["Sc", 0.4607, 0.2904, 0.5052], ["O", 0.5528, 0.021, 0.7764], ["O", 0.0193, 0.4879, 0.7345], ["O", 0.2975, 0.9498, 0.5393], ["O", 0.1995, 0.6895, 0.58], ["O", 0.5645, 0.9764, 0.572], ["O", 0.9273, 0.622, 0.7967], ["O", 0.2319, 0.9917, 0.7121], ["Sc", 0.0628, 0.925, 0.7315], ["O", 0.4447, 0.7062, 0.5419], ["Sc", 0.605, 0.615, 0.5304], ["O", 0.978, 0.505, 0.57], ["Sc", 0.6554, 0.6412, 0.7778], ["O", 0.0767, 0.9866, 0.8851], ["Sc", 0.161, 0.1397, 0.9129], ["Sc", 0.9364, 0.8917, 0.5202], ["Sc", 0.3481, 0.5738, 0.5722], ["Sc", 0.1752, 0.4039, 0.7663], ["O", 0.328, 0.969, 0.6224], ["O", 0.0933, 0.7276, 0.8654], ["Sc", 0.6901, 0.8976, 0.6137], ["O", 0.3866, 0.7004, 0.6468], ["O", 0.6272, 0.3109, 0.6421], ["O", 0.3322, 0.6523, 0.8773], ["O", 0.4159, 0.8902, 0.9735], ["Sc", 0.9147, 0.1608, 0.7355], ["O", 0.8192, 0.2615, 0.7756], ["O", 0.5826, 0.039, 0.6552], ["O", 0.1578, 0.8454, 0.7813], ["O", 0.7466, 0.5019, 0.5534], ["Sc", 0.7216, 0.1591, 0.6631], ["O", 0.2246, 0.4619, 0.5448]]}, "definitions": "The barrier for holes is the channel's valence edge less the insulator's, and that for electrons is the insulator's conduction edge less the channel's. By our own rule, the glass's valence edge passes over one filled level for every 20 anions, which in oxides usually puts it 0.2 to 0.7 eV under the highest, and with nitrogen can put it further. Its conduction edge passes over up to as many empty levels that are spread over fewer than ten atoms.", "run_times": ["r²SCAN and HSE06 on the channel's crystal in our DFT code (8 atoms): 49 s on 16 vCPUs (AMD EPYC).", "melt, quench and vibrations of the glass with PET-MAD, 6 runs (105 atoms): 959 to 2,937 s each on 4 vCPUs (AMD EPYC, Intel Xeon).", "r²SCAN relaxation of the glass in our DFT code, 6 runs (105 atoms): 75 to 466 s each on 16 vCPUs (AMD EPYC, Intel Xeon).", "levels of the glass in our DFT code, once with HSE06 and twice with dielectric-dependent PBE0, 6 runs (105 atoms): 253 to 497 s each on 16 vCPUs (AMD EPYC).", "melt and quench of the insulator on the channel with PET-MAD, 10 runs (230 atoms): 582 to 1,174 s each on 16 vCPUs (AMD EPYC, Intel Xeon).", "r²SCAN relaxation of the stack in our DFT code, 10 runs (230 atoms): 200 to 709 s each on 16 vCPUs (AMD EPYC, Intel Xeon)."]}